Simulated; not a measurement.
{"formula": "C16H14CuIN2S3", "space_group": "P-1", "property": "orbital make-up of the electronic states", "method": {"name": "r²SCAN+rVV10, with Löwdin's projections of the states", "program": "our DFT code", "known_error": "In our tests on 61 crystals, our DFT code and VASP agreed within 0.05 eV on a centre and 1 point on a share nine times in ten, but another choice of orbitals often changes a share by 10 to 60% of itself, and typically moves a centre by 0.1 eV, or by 0.3 for an early metal's d and 0.7 for a metal's p."}, "notes": ["Our DFT code projects the states on free atoms' orbitals, made orthogonal by Löwdin's method, and our own script averages over energy, so counts and shares are approximate.", "A shell's centre is the mean energy of the middle 80% of its filled states, over all its element's atoms, and its marks are the means around their 10% and 90% points. Its count includes its share of the bonds, so a formally empty shell has one too.", "Energies are from the valence-band top, and states are counted down to −12 eV. A shell may have gaps between its marks, so its centre is a mean and needn't be a level. Weight in a distant band can pull a mark far out, and the centre too.", "The shares of the highest filled and the lowest empty state are means over any states that are degenerate with them. Those within 0.3 eV can differ, since a flatter band nearby can outweigh that state.", "The rest of the states lies in shells that aren't named, such as most elements' outer s, or in no orbital, as between the atoms. Most metals' empty p shells aren't projected on, so their neighbours' counts and shares take in part of that weight.", "These states are calculated without spin–orbit coupling, which would split I 5p.", "The remaining notes are on the crystal's structure and ground state.", "r²SCAN binds monovalent Cu in halides too weakly against divalent Cu and the metal, by 0.3 to 0.5 eV for each Cu atom in our tests against measurement. So it makes the real CuCl, CuBr and CuI unstable, and halides with less Cu too stable.", "r²SCAN+rVV10 puts Cu's and Ag's filled d levels too high, so such a compound's gap is typically 0.6 to 1.1 eV too narrow, and can close."], "caution": "Some of these results are doubtful; see the notes after them.", "values": {"filled_shells": {"N 2p": {"electrons_per_atom": 3.3, "centre_eV": -5.61, "lower_mark_eV": -8.8, "upper_mark_eV": -2.5}, "H 1s": {"electrons_per_atom": 0.6, "centre_eV": -7.11, "lower_mark_eV": -10.1, "upper_mark_eV": -4.7}, "Cu 3d": {"electrons_per_atom": 9.8, "centre_eV": -0.88, "lower_mark_eV": -2.9, "upper_mark_eV": -0.1}, "C 2p": {"electrons_per_atom": 2.7, "centre_eV": -6.22, "lower_mark_eV": -9.8, "upper_mark_eV": -2.5}, "S 3p": {"electrons_per_atom": 3.8, "centre_eV": -4.23, "lower_mark_eV": -7.8, "upper_mark_eV": -1.7}, "I 5p": {"electrons_per_atom": 5.6, "centre_eV": -2.2, "lower_mark_eV": -3.5, "upper_mark_eV": -0.4}}, "shares_within_0.3_eV_of_the_valence_band_top_percent": {"Cu 3d": 71, "I 5p": 13, "N 2p": 7, "C 2p": 3, "H 1s": 1, "S 3p": 1, "the rest": 5}, "shares_within_0.3_eV_of_the_conduction_band_bottom_percent": {"C 2p": 62, "N 2p": 20, "S 3p": 6, "Cu 3d": 2, "H 1s": 1, "the rest": 8}, "shares_of_the_highest_filled_state_percent": {"Cu 3d": 61, "I 5p": 26, "N 2p": 5, "C 2p": 2, "S 3p": 1, "H 1s": 1, "the rest": 4}, "shares_of_the_lowest_empty_state_percent": {"C 2p": 59, "N 2p": 20, "S 3p": 7, "Cu 3d": 2, "H 1s": 1, "I 5p": 1, "the rest": 10}}, "structure": {"cell": {"a": 8.14, "b": 10.329, "c": 11.171, "alpha": 74.34, "beta": 73.54, "gamma": 80.7}, "sites": [["N", "2i", 0.1749, 0.2622, 0.142], ["N", "2i", 0.2238, 0.5531, 0.7588], ["H", "2i", -0.0113, 0.1347, 0.1721], ["H", "2i", 0.0637, 0.3458, 0.6554], ["H", "2i", 0.1681, 0.1654, 0.8462], ["H", "2i", 0.1716, 0.6912, 0.5993], ["H", "2i", 0.178, 0.9241, 0.2019], ["H", "2i", 0.2038, 0.1995, 0.389], ["H", "2i", 0.2233, 0.9912, 0.8933], ["H", "2i", 0.2817, 0.344, 0.6453], ["H", "2i", 0.3033, 0.847, 0.7118], ["H", "2i", 0.3045, 0.4079, 0.9031], ["H", "2i", 0.3835, 0.3682, 0.1121], ["H", "2i", 0.3866, 0.5945, 0.2076], ["H", "2i", 0.4069, 0.8285, 0.8727], ["H", "2i", 0.4726, 0.7042, 0.4749], ["Cu", "2i", 0.005, 0.421, 0.1198], ["C", "2i", 0.123, 0.138, 0.1658], ["C", "2i", 0.1928, 0.3227, 0.5972], ["C", "2i", 0.222, 0.1787, 0.5861], ["C", "2i", 0.2227, 0.1373, 0.4794], ["C", "2i", 0.23, 0.0203, 0.1815], ["C", "2i", 0.2522, 0.0676, 0.6889], ["C", "2i", 0.2575, 0.0816, 0.8172], ["C", "2i", 0.2772, 0.9466, 0.6545], ["C", "2i", 0.2736, 0.6304, 0.6397], ["C", "2i", 0.3424, 0.268, 0.1318], ["C", "2i", 0.348, 0.4727, 0.8084], ["C", "2i", 0.405, 0.0272, 0.1689], ["C", "2i", 0.4277, 0.4421, 0.3755], ["C", "2i", 0.4439, 0.6371, 0.5697], ["C", "2i", 0.46, 0.1555, 0.1432], ["C", "2i", 0.4799, 0.5285, 0.2539], ["S", "2i", 0.2073, 0.4465, 0.4464], ["S", "2i", 0.2621, 0.9664, 0.5014], ["S", "2i", 0.4653, 0.1249, 0.8197], ["I", "2i", 0.1339, 0.6532, 0.0545]], "relaxed_in": "r²SCAN+rVV10", "starting_structure": "a measured one from the Crystallography Open Database"}, "ground_state": {"method": "r²SCAN+rVV10", "program": "our DFT code", "energy_above_hull_meV_per_atom": 220, "magnetic_order": "none"}, "notes_on_the_results": {"notes": ["What a shell has below the lowest energy that is counted, as in the 2s bands of N, O and F, is left out, so its count can be short. That limit may run through a band here, so the marks and centres of H 1s may depend on it.", "The remaining notes are on the crystal's structure and ground state.", "Its volume ends 6% smaller than in the measured structure from which it began. The calculation leaves out thermal and zero-point expansion."]}, "run_times": {"this_property": ["Our DFT code, r²SCAN+rVV10 single point with density of states (74 atoms, 36 k-points, 252-point k-mesh for the density of states): 5.5 min on 16 vCPUs (AMD EPYC)."]}}